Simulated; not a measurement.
{"formula": "CaCoSi2", "space_group": "P2_1/m", "property": "Bader charges", "method": {"name": "r²SCAN, with Bader's analysis of the density", "program": "our DFT code", "known_error": "In our tests on over 100 crystals, our DFT code's and VASP's mean charges of an element differed by 0.01 e in the median, and by about 0.3 e at most, in perchlorates, where our DFT code's match a calculation with all the electrons."}, "notes": ["Sites are numbered by element in the order of the structure's list, and are given only where an element's atoms differ by 0.05 e or more.", "A Bader charge is not an oxidation state: in a salt it's usually smaller, and in an alloy it also counts how the atoms share the space.", "Our own script averages the atoms' charges, and gives any maximum of the density on a bond between two like atoms of a non-metal or metalloid to those atoms.", "Electrons between the atoms, as in an electride, count as an atom's unless the density has a maximum there.", "The remaining notes are on the crystal's structure and ground state.", "r²SCAN puts the magnetic metals Cr, Fe and Co too low in energy beside many of their compounds, so one that has been made can seem unstable, most of all where that element is among its competing phases."], "values": {"mean_charges_e": {"Ca": 1.34, "Co": -0.73, "Si": -0.31}, "charges_of_unlike_sites_e": {"Si1": -0.7, "Si2": 0.09}, "mean_basin_volumes_Å3": {"Ca": 12.8, "Co": 15.1, "Si": 18.9}}, "structure": {"cell": {"a": 4.354, "b": 3.922, "c": 7.898, "beta": 103.38}, "sites": [["Ca", "2e", 0.096, 0.25, 0.2004], ["Co", "2e", 0.3819, 0.25, 0.6053], ["Si", "2e", 0.4653, 0.25, 0.9045], ["Si", "2e", 0.8299, 0.25, 0.5084]], "relaxed_in": "r²SCAN", "starting_structure": "a calculated one from the Alexandria database"}, "ground_state": {"method": "r²SCAN", "program": "our DFT code", "energy_above_hull_meV_per_atom": 17, "magnetic_order": "none"}, "run_times": {"this_property": ["Our DFT code, r²SCAN single point with Bader charges (8 atoms, 700 k-points): 14 s on 16 vCPUs (AMD EPYC)."]}}